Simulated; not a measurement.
{"formula": "BiScO3", "space_group": "R3c", "property": "dielectric response", "method": {"name": "r²SCAN perturbation theory, at 0 K", "program": "dft", "known_error": "In our tests of r²SCAN on salts of Pb or Bi, without spin–orbit coupling, the static permittivity was typically 17% from the measured one and up to 68% (12 crystals), and no electronic permittivity under 10 was compared with a measurement."}, "notes": ["r²SCAN can greatly overstate the polar distortion of a salt of Pb or Bi, and the frequencies and the static permittivity may then be well off.", "The indices and the reflectance, at normal incidence, hold well below the gap and above the vibrations, and the polarisability is by Clausius and Mossotti's relation. A single permittivity is a mean over directions, and the single index and the reflectance follow from the mean electronic permittivity. The principal indices are listed lowest first, and the birefringence is their spread.", "Tensors have x along a and y in the plane of a and b, and a Born tensor is that of the atom at its site's listed position, with a row for each direction of the field.", "The listed frequencies are harmonic, at Γ and transverse, with each degenerate set given once. Stability away from Γ wasn't calculated.", "The static permittivity is for a cell that keeps its shape, so it leaves out any part from a piezoelectric strain.", "The remaining notes are on the crystal's structure and ground state.", "With spin–orbit coupling a gap in r²SCAN is usually too narrow, so it needn't be nearer the real one than the gap without."], "caution": "Some of these results are doubtful; see the notes after them.", "structure": {"cell": {"a": 5.756, "c": 14.423}, "sites": [["Bi", "6a", 0, 0, 0], ["Sc", "6a", 0, 0, 0.2148], ["O", "18b", 0.1013, 0.359, 0.2772]], "relaxed_in": "r²SCAN", "starting_structure": "a calculated one from the Materials Project"}, "values": {"static_permittivity": 35.2, "electronic_permittivity": 5.43, "ionic_permittivity": 29.7, "refractive_index": 2.33, "principal_refractive_indices": [2.284, 2.354, 2.354], "birefringence": 0.07, "reflectance_below_the_gap": 0.16, "electronic_polarisability_Å3_per_formula_unit": 9.82, "static_permittivity_tensor": [[39.7, 0, 0], [0, 39.7, 0], [0, 0, 26.2]], "electronic_permittivity_tensor": [[5.54, 0, 0], [0, 5.54, 0], [0, 0, 5.21]], "born_charges_e": [{"site": "Bi", "mean": 4.49, "tensor": [[4.59, -0.36, 0], [0.36, 4.59, 0], [0, 0, 4.29]]}, {"site": "Sc", "mean": 3.93, "tensor": [[4.08, -0.02, 0], [0.02, 4.08, 0], [0, 0, 3.61]]}, {"site": "O", "mean": -2.8, "tensor": [[-2.43, -0.31, 0.74], [-0.04, -3.35, -0.08], [0.74, -0.2, -2.63]]}], "infrared_active_frequencies_cm-1": [76, 145, 158, 242, 255, 280, 315, 327, 345, 368, 470, 485, 522], "permittivity_that_each_adds": [5.18, 10.0, 4.0, 0.19, 0.22, 4.73, 1.2, 2.69, 0.02, 0.44, 0.66, 0.27, 0.09], "other_optical_frequencies_cm-1": [115, 257, 337, 477, 668], "highest_polar_longitudinal_frequency_cm-1": 631}, "ground_state": {"method": "r²SCAN", "program": "dft", "energy_above_hull_meV_per_atom": 27, "magnetic_order": "none"}, "notes_on_the_results": {"notes": ["The k-mesh may be coarse for the vibrations. It wasn't refined further, since a small error in their forces would change the static permittivity by under 4%.", "Of the 29.7 that the ions add to the mean permittivity, 10.0 comes from the vibration at 145 cm⁻¹ (kinetic energy 45% O, 34% Bi and 21% Sc), 5.18 from that at 76 cm⁻¹ (89% Bi) and 4.73 from that at 280 cm⁻¹ (53% Sc and 46% O). The polar vibrations' mean frequency, weighted by what each adds and taken over inverse squares, is 134 cm⁻¹.", "The lowest optical vibration's kinetic energy is 89% Bi, and the highest one's 100% O.", "The remaining notes are on the crystal's structure and ground state.", "Without spin–orbit coupling, a wide gap in r²SCAN of an oxide of Bi is typically within about 10% of the measured edge of absorption."]}, "run_times": {"this_property": ["r²SCAN DFPT Γ-point phonons, permittivity and Born charges with their ground state (10 atoms, 4×4×4 k-mesh, further k-points of its own for the field's response): 18 s on 16 vCPUs (AMD EPYC)."]}}